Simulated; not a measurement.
{"formula": "Sr2InReN4", "space_group": "P-1", "property": "refractive index and optical absorption", "method": {"name": "r²SCAN by independent particles, moved to HSE06's gap, without excitons, local fields, phonons or spin–orbit coupling", "program": "dft", "known_error": "In our tests on 54 crystals with direct gaps over 1.2 eV, it missed the refractive index measured below the gap by 3% on average, while Abbe numbers were about a quarter too high, and absorption near the edge was often only half the measured."}, "notes": ["If p, d or f levels of Re form a band edge, spin–orbit coupling mixes them, which can brighten a weak or forbidden transition, though not one that parity forbids, and can shrink the spread between polarisations.", "The onsets share the error of HSE06's gap. In our tests on 150 semiconductors to which it gave 1 to 4 eV, HSE06 missed the measured gap by 0.3 eV on average, and was up to about 1 eV too narrow in ionic ones.", "Coordinates of k are in the reciprocal axes of the conventional cell.", "The remaining notes are on the crystal's structure and ground state.", "The gap in r²SCAN is typically 20 to 30% too narrow, by our tests."], "values": {"refractive_index_at_long_wavelengths": 2.56, "electronic_permittivity": 6.55, "refractive_index_at_589_nm": 2.88, "refractive_index_at_589_nm_by_polarisation": {"at 47° from c": 2.76, "at 43° from c": 2.85, "at 44° from b": 3.02}, "birefringence_at_long_wavelengths": 0.123, "birefringence_at_589_nm": 0.258, "abbe_number": null, "onset_of_direct_absorption_at_1_per_μm_eV": 2.42, "onset_above_band_gap_eV": 0.32, "onset_of_direct_absorption_at_10_per_μm_eV": 2.63, "direct_absorption_at_589_nm_per_μm": 0, "efficiency_of_an_ideal_solar_cell_0.5_μm_thick_by_direct_absorption_percent": 12.0}, "structure": {"cell": {"a": 5.744, "b": 6.172, "c": 8.278, "alpha": 87.12, "beta": 85.4, "gamma": 89.6}, "sites": [["Sr", "2i", 0.2055, 0.226, 0.0237], ["Sr", "2i", 0.2258, 0.2116, 0.5356], ["In", "2i", 0.2869, 0.6882, 0.225], ["Re", "2i", 0.2603, 0.7138, 0.705], ["N", "2i", 0.0801, 0.4791, 0.773], ["N", "2i", 0.1517, 0.9475, 0.8059], ["N", "2i", 0.2462, 0.7833, 0.4877], ["N", "2i", 0.4356, 0.3412, 0.2618]], "relaxed_in": "r²SCAN", "starting_structure": "a guess, made by putting other elements into another crystal's structure, and relaxing or resizing it with learned potentials"}, "ground_state": {"method": "r²SCAN", "program": "dft", "energy_above_hull_meV_per_atom": 0, "magnetic_order": "none"}, "notes_on_the_results": {"notes": ["Every transition is moved up by 0.44 eV, which makes the least direct gap 2.39 eV, as in HSE06. The band gap in HSE06 is 2.10 eV, and without phonons nothing is absorbed between the two.", "The transition across r²SCAN's least direct gap, at a point near k = (0.44, −0.36, 0.09), is weak: its Kane energy 2|p|²/m is 0.09 eV, as a mean over polarisations. The first transition at that point whose mean Kane energy is 1 eV or more lies 0.98 eV higher.", "Some polarisation reaches 1 per μm at 2.41 eV, and at 2.52 eV all of them do, a spread of 0.11 eV. The first polarisation lies at 47° from a and the last at 37° from a, 83° apart.", "Up to 9 eV, the mean ε₂, smoothed by 0.1 eV, has peaks of 7.2 at 4.3 eV and 6.6 at 7.2 eV.", "The mean index rises by 0.4655 from 656 to 486 nm, for an Abbe number of 4.0, which doesn't count, since the crystal absorbs at or near those wavelengths.", "Sunlight (AM1.5G) offers 12.5 mA/cm² above the band gap of 2.10 eV, of which a film 500 nm thick on a mirror, with no reflection at its front, absorbs 7.3 by direct transitions. With only the radiative loss of a perfect absorber with that gap, a film's efficiency would be 12.0%."]}, "run_times": {"this_property": ["HSE06 single point with band energies (16 atoms, 32 k-points, bands at 3 k-points): 45 s on 16 vCPUs (Intel Xeon).", "r²SCAN single point with independent-particle optics (16 atoms, 60 k-points, 156 bands, k·p interpolation between the k-points): 2.5 min on 4 vCPUs (Intel Xeon).", "r²SCAN single point with independent-particle optics (16 atoms, 60 k-points, 1 k-point for the optics, 56 empty bands): 57 s on 4 vCPUs (Intel Xeon).", "Together these used 26 vCPU-minutes."]}}